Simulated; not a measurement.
{"formula": "Rb5KF7", "space_group": "Cmcm", "property": "electric field gradients and quadrupole couplings", "method": {"name": "r²SCAN", "program": "dft", "known_error": "In our tests on 74 crystals, none a known magnet or with a U, 83 quadrupole couplings lay typically 10% from the measured ones, but small ones can be far off, and in four salts with nearly degenerate d orbitals Fe's Mössbauer splittings were mostly 1.6 to 3 times too large."}, "notes": ["The gradients are for atoms at rest. Vzz is the tensor's principal value of largest size. A coupling is the size of eQVzz/h, for the isotope's tabulated quadrupole moment Q (Stone, IAEA, INDC(NDS)-0833, 2021). A site's number counts its element's sites in the structure's order.", "The gradients are those of the magnetic state, whose order, uneven filling of the orbitals or slight distortion can give a site a gradient or an asymmetry that the structure's symmetry forbids. Where it makes a site's atoms differ, the largest is given. An NQR line leaves out the hyperfine field of that order, which would split it.", "The remaining notes are on the crystal's structure and ground state.", "Where the moments lie on non-metals, the gap in r²SCAN can be far narrower than a hybrid functional's.", "r²SCAN can choose the wrong magnetic order, or give one to a crystal that really has none."], "caution": "Some of these results are doubtful; see the notes after them.", "structure": {"cell": {"a": 3.99, "b": 13.438, "c": 21.396}, "sites": [["Rb", "4a", 0, 0, 0], ["Rb", "8f", 0, 0.273, 0.0795], ["Rb", "8f", 0, 0.4691, 0.6554], ["K", "4c", 0, 0.805, 0.25], ["F", "4c", 0, 0.4131, 0.25], ["F", "8f", 0, 0.0966, 0.6135], ["F", "8f", 0, 0.1733, 0.2038], ["F", "8f", 0, 0.3633, 0.5401]], "relaxed_in": "r²SCAN", "starting_structure": "a calculated one from the Alexandria database"}, "values": {"sites": {"Rb1": {"Vzz_1e21_V_per_m2": -2.8, "asymmetry": 0.09, "isotope": "87Rb", "quadrupole_coupling_size_MHz": 9.03, "highest_NQR_line_MHz": 4.52}, "Rb2": {"Vzz_1e21_V_per_m2": 4.58, "asymmetry": 0.15, "isotope": "87Rb", "quadrupole_coupling_size_MHz": 14.8, "highest_NQR_line_MHz": 7.42}, "Rb3": {"Vzz_1e21_V_per_m2": -5.69, "asymmetry": 0.01, "isotope": "87Rb", "quadrupole_coupling_size_MHz": 18.4, "highest_NQR_line_MHz": 9.18}, "K": {"Vzz_1e21_V_per_m2": 4.08, "asymmetry": 0.95, "Vzz_axis": "along c", "isotope": "39K", "quadrupole_coupling_size_MHz": 5.95, "highest_NQR_line_MHz": 3.4}, "F1": {"Vzz_1e21_V_per_m2": 0.126, "asymmetry": 0.13}, "F2": {"Vzz_1e21_V_per_m2": 0.51, "asymmetry": 0.18}, "F3": {"Vzz_1e21_V_per_m2": 25.7, "asymmetry": 0.04}, "F4": {"Vzz_1e21_V_per_m2": 0.156, "asymmetry": 0.33}}}, "ground_state": {"method": "r²SCAN", "program": "dft", "energy_above_hull_meV_per_atom": 44, "magnetic_order": "ferromagnetic", "kind_of_order_is_decided_in_this_method": false}, "notes_on_the_results": {"notes": ["Where the asymmetry is near 1, Vzz's sign and axis say little.", "The remaining notes are on the crystal's structure and ground state.", "The magnetic order is undecided, since the lowest states are too close to rank with confidence."]}, "run_times": {"this_property": ["r²SCAN single point with electric field gradients (26 atoms, 80 k-points, spin-polarised): 42 s on 16 vCPUs (Intel Xeon)."]}}